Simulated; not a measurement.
{"subject": "Segregation of Cl to the coincidence interface of Cu(111) with Ta-terminated trigonal Ta2N(0001)", "series": ["Guests at the coincidence interface of Cu(111) with Ta-terminated trigonal Ta2N(0001), in which the guest changes", "Cl at the interfaces of Cu (fcc), in which the other material or the faces that meet changes"], "method": "Plane-wave PAW r²SCAN, at a cutoff of 510 eV, with no spin–orbit coupling, zero-point energy or entropy. The periodic cell has 145 sites and one guest for every 0.72 nm² of the interface, 9.1 Å from its images. Its size is fixed, and its second interface, whose atoms are held, is 14.7 Å away across the Cu. The learned potential PET-MAD proposed forms at the interface from 68 starts. r²SCAN relaxed 8 of those forms, mostly the likeliest to be lowest. The perfect crystal, in a cell of 108 sites, was searched likewise. The starts had the guest both on sites and in holes, and an atom that it replaces goes to the perfect crystal. A guest beside a vacancy wasn't tried, and a large one may lie lower there. Nor was it tried on the sites of the Ta2N or inside that, where it may lie lower. Relaxations ran to 0.015 eV/Å, looser than the program's default, on 6 k-points with a Gaussian smearing of 0.25 eV. Each energy is a single point on 34 k-points, at a smearing of 0.15 eV, with a search for lower electronic states, extrapolated to no smearing. In those the program solves a few k-points and interpolates to the rest, which isn't its default, and the search's trials take a coarser mesh. The other cells' meshes are about as dense. The other methods are such single points on r²SCAN's lowest structures, scaled to their own volume of Cu: PBEsol (480 eV, lengths × 0.9964) and RPBE (480 eV, lengths × 1.0269). Neighbours are an element's atoms up to 1.25 times as far as its nearest. A segregation energy is a form's energy less that of the guest's lowest form in the perfect crystal, so a negative one means that the interface binds it. Whether the guest would dissolve or precipitate isn't tested.", "known_errors": "In our tests on 6 cases at interfaces, twice the area moved the lowest segregation energy by 0.04 eV on average (8% of the mean size, and at most 0.11 eV), and the change in the work of separation by 0.07 eV on average (8% of the mean size, and at most 0.18 eV). Harder searches on other potentials found a form over 0.05 eV lower, in the bulk or at the interface, in none of 20 random cases, and on the faces in 4 of 20. None of those tests had a compound wire or SiO2. ", "lab_check": "Too few measurements could be compared to pass or fail our segregation energies at interfaces. Against the only one, a loosely measured enthalpy at Al's interface with Al₂O₃, r²SCAN bound the guest too weakly, by 57% of the measured size.", "clean_interface": {"method": "r²SCAN", "surface_cells_of_wire_and_partner": [13, 9], "angle_between_their_shortest_lattice_vectors_deg": 13.9, "wire_strain_percent": 0, "partner_principal_strains_percent": [-1.2, -1.2], "wire_thickness_A": 14.7, "partner_thickness_A": 9.8, "wire_atoms_in_a_full_layer": 13, "wire_atoms_added_at_the_interface": 0, "wires_outer_layers": [{"atoms": 13, "spacing_from_the_partners_first_layer_A": 2.23}], "pairs_across_the_interface": {"Cu-N": {"shortest_A": 3.5}, "Cu-Ta": {"shortest_A": 2.48, "within_3.62_A": {"pairs_per_nm2": 51.4, "mean_A": 2.85}}}, "work_of_separation_J_m2": 3.96, "work_of_parting_one_layer_within_the_wire_J_m2": 2.92, "found_by": "learned potentials' searches over translations and the number of the wire's atoms, with the lowest forms relaxed in r²SCAN. The orientation and termination were chosen, and the interface was kept sharp."}, "in_the_perfect_crystal": [{"form": "in place of Cu", "r²SCAN": {"site_without_the_guest": {"neighbours": "12 Cu at a mean 2.53 Å", "Voronoi_volume_A3": 11.4}, "guest_to_neighbours_A": {"Cu": [2.61, 2.61, 2.61, 2.61, 2.61, 2.61, 2.61, 2.61, 2.61, 2.62, 2.62, 2.62]}, "guest_Voronoi_volume_A3": 12.6, "largest_move_of_the_host_A": 0.09, "guest_Bader_charge_e": -0.61}}], "at_the_interface": [{"form": "in place of Cu, 0.6 Å from the plane", "such_places_per_nm2": 4.17, "r²SCAN": {"site_without_the_guest": {"neighbours": "9 Cu at a mean 2.57 Å and 2 Ta at a mean 2.71 Å", "Voronoi_volume_A3": 12.6}, "guest_off_that_site_A": 0.68, "guest_to_neighbours_A": {"Cu": [2.35, 2.38, 2.61, 2.77, 2.84], "Ta": [2.39, 2.45, 2.62], "N": [3.03]}, "guest_Voronoi_volume_A3": 13.6, "largest_move_of_the_host_A": 0.24, "guest_Bader_charge_e": -0.8, "segregation_energy_eV": -0.34}}, {"form": "in place of Cu, 3.2 Å from the plane", "such_places_per_nm2": 4.17, "r²SCAN": {"site_without_the_guest": {"neighbours": "12 Cu at a mean 2.55 Å", "Voronoi_volume_A3": 11.7}, "guest_to_neighbours_A": {"Cu": [2.41, 2.43, 2.44, 2.57, 2.58, 2.63, 2.65, 2.67, 2.85, 2.85, 2.86, 3.01]}, "guest_Voronoi_volume_A3": 13.0, "largest_move_of_the_host_A": 0.2, "guest_Bader_charge_e": -0.6, "segregation_energy_eV": -0.3}}, {"form": "in place of Cu, 1.5 Å from the plane (the tightest site)", "such_places_per_nm2": 1.39, "r²SCAN": {"site_without_the_guest": {"neighbours": "9 Cu at a mean 2.44 Å and 1 Ta at a mean 2.48 Å", "Voronoi_volume_A3": 11.2}, "guest_to_neighbours_A": {"Cu": [2.36, 2.36, 2.37, 2.55, 2.56, 2.56, 2.57, 2.57, 2.57], "Ta": [2.53]}, "guest_Voronoi_volume_A3": 11.8, "largest_move_of_the_host_A": 0.09, "guest_Bader_charge_e": -0.72, "segregation_energy_eV": -0.29}}, {"form": "in place of Cu, 3.1 Å from the plane", "such_places_per_nm2": 4.17, "r²SCAN": {"site_without_the_guest": {"neighbours": "12 Cu at a mean 2.55 Å", "Voronoi_volume_A3": 11.7}, "guest_to_neighbours_A": {"Cu": [2.41, 2.51, 2.55, 2.58, 2.61, 2.63, 2.66, 2.69, 2.72, 2.76, 2.83, 2.87]}, "guest_Voronoi_volume_A3": 13.0, "largest_move_of_the_host_A": 0.24, "guest_Bader_charge_e": -0.61, "segregation_energy_eV": -0.2}}, {"form": "in place of Cu, 3.1 Å from the plane", "such_places_per_nm2": 1.39, "r²SCAN": {"site_without_the_guest": {"neighbours": "12 Cu at a mean 2.55 Å", "Voronoi_volume_A3": 11.8}, "guest_to_neighbours_A": {"Cu": [2.5, 2.51, 2.52, 2.6, 2.6, 2.62, 2.65, 2.66, 2.67, 2.82, 2.82, 2.83]}, "guest_Voronoi_volume_A3": 13.0, "largest_move_of_the_host_A": 0.12, "guest_Bader_charge_e": -0.6, "segregation_energy_eV": -0.12}}, {"form": "in place of Cu, 1.0 Å from the plane", "such_places_per_nm2": 4.17, "r²SCAN": {"site_without_the_guest": {"neighbours": "8 Cu at a mean 2.52 Å and 3 Ta at a mean 2.79 Å", "Voronoi_volume_A3": 12.6}, "guest_off_that_site_A": 0.54, "guest_to_neighbours_A": {"Cu": [2.38, 2.59, 2.73, 2.76, 2.89, 2.9], "Ta": [2.44, 2.46, 2.5], "N": [3.02]}, "guest_Voronoi_volume_A3": 13.8, "largest_move_of_the_host_A": 0.2, "guest_Bader_charge_e": -0.78, "segregation_energy_eV": -0.1}}, {"form": "in place of Cu, 1.1 Å from the plane (the roomiest site)", "such_places_per_nm2": 4.17, "r²SCAN": {"site_without_the_guest": {"neighbours": "9 Cu at a mean 2.56 Å and 2 Ta at a mean 2.74 Å", "Voronoi_volume_A3": 12.6}, "guest_off_that_site_A": 0.39, "guest_to_neighbours_A": {"Cu": [2.33, 2.42, 2.53, 2.69, 2.74, 2.82, 2.82], "Ta": [2.45, 2.56]}, "guest_Voronoi_volume_A3": 13.7, "largest_move_of_the_host_A": 0.2, "guest_Bader_charge_e": -0.74, "segregation_energy_eV": 0.02}}], "lowest_form": {"segregation_energy_eV": {"r²SCAN": -0.34, "PBEsol": -0.38, "RPBE": -0.3}, "agreement": "The methods agree on the sign. In r²SCAN, PBEsol and RPBE the interface binds the guest. They span 0.08 eV, or 21% of the largest."}, "cohesion": {"method": "The cell is parted between its two materials by 13 Å of vacuum, with a dipole correction, and relaxed. The change in the work of separation is the guest's energy on the faces less that in its lowest form at the interface (Rice and Wang's measure), so a positive one strengthens it and a negative one embrittles it. This is ideal brittle parting, with no plasticity, and it matters only as far as the guest gathers there. r²SCAN relaxed 5 of the potential's forms on the faces. The two materials stay joined at the cell's second interface.", "lab_check": "This sort missed its lab check, of the sign of a guest's effect on adhesion. With the guest in the lowest form that counted on either face, r²SCAN (in some cases r²SCAN+rVV10) had the right sign in 12 of 13 cases where it lowers a measured adhesion, and in 6 of 11 where it raises one (3 of 11 before we found values on oxides' faces unsound, and stopped counting them). With the guest kept on the wire's face those were 9 of 13 and 9 of 11. Most of the measurements are loose, and a bare face can be far more reactive than a real one.", "doubts": ["Some of these results are doubtful; see the notes after them."], "with_the_guest_on_the_face_of_the_wire": {"form": "added, 1.9 Å beyond the outermost plane of the face of Cu", "r²SCAN": {"guest_to_neighbours_A": {"Cu": [2.36, 2.37, 2.37]}, "largest_move_of_the_host_A": 0.09, "guest_Bader_charge_e": -0.55, "change_in_work_function_eV": 0.09, "segregation_energy_eV": -3.82}, "change_in_work_of_separation_eV_per_guest": {"r²SCAN": -3.48, "PBEsol": -3.21, "RPBE": -3.12}, "at_this_coverage": {"r²SCAN": {"J_m2": -0.77, "percent_of_the_clean_work": -19.6}}, "agreement": "The methods agree on the sign. In r²SCAN, PBEsol and RPBE it lowers the work of this parting, which isn't the easiest. They span 0.36 eV, or 10% of the largest."}, "with_the_guest_on_the_face_of_the_other_material": {"form": "added, 1.9 Å beyond the outermost plane of the face of Ta2N", "r²SCAN": {"guest_to_neighbours_A": {"Ta": [2.55, 2.55, 2.55], "N": [3.1]}, "largest_move_of_the_host_A": 0.06, "guest_Bader_charge_e": -0.71, "change_in_work_function_eV": -0.27, "segregation_energy_eV": -5.15}, "change_in_work_of_separation_eV_per_guest": {"r²SCAN": -4.81, "PBEsol": -4.69, "RPBE": -4.35}, "at_this_coverage": {"r²SCAN": {"J_m2": -1.07, "percent_of_the_clean_work": -27.0}}, "agreement": "The methods agree on the sign. In r²SCAN, PBEsol and RPBE it lowers the work of separation of the interface. They span 0.46 eV, or 10% of the largest."}, "notes_on_the_results": {"doubts": ["The clean Cu parts more easily within itself, so this isn't where the joint would break, and its own atoms may also gain by staying on the other face."]}}, "structure": {"about": "The lowest form at the interface, relaxed in r²SCAN, in Å, from the guest outwards. The interface is normal to z.", "cell": [[8.849, 2.19, 0.0], [-6.321, 6.569, 0.0], [0.0, 0.0, 24.458]], "atoms": "Cl 0.00 0.00 0.00; Cu 0.53 -2.09 -0.95; Cu 2.30 -0.13 -0.59; Ta -1.62 0.28 1.73; Ta 1.38 1.02 1.74; Cu -1.96 -1.61 -0.63; Ta 0.55 -1.98 1.62; Cu 0.59 2.68 -0.43; Cu 0.55 0.96 -2.62; Cu -1.93 2.29 -0.43; N 0.12 -0.27 3.02; Cu -0.78 -1.25 -2.81; Cu -2.01 0.91 -2.59; Cu -3.38 0.38 -0.47; Cu 1.81 -1.27 -2.76; Ta -0.73 3.17 1.79; Cu 2.94 2.23 -0.46; Cu 2.88 -2.41 -0.43; Cu -1.03 -3.83 -0.47; Ta -2.42 -2.70 1.72; Cu -0.77 3.12 -2.52; Ta 3.51 -1.19 1.75; N -1.99 1.94 3.08; Cu 3.05 0.95 -2.65; N 0.96 2.68 3.08; N -2.82 -0.97 3.03; N 3.05 0.50 3.04; Cu -3.31 -1.20 -2.64; N -0.70 -3.15 3.01; Cu 1.76 3.16 -2.55; N 2.20 -2.42 3.01; Cu 0.46 -3.51 -2.78; Ta -0.30 1.46 4.33; Cu 4.56 0.28 -0.44; Ta -1.14 -1.45 4.31; Ta -3.64 2.43 1.73; Ta 1.80 -0.73 4.32; Cu -2.11 -3.39 -2.60; Cu 0.51 -0.50 -4.74; Ta -4.53 -0.46 1.77; Cu -0.77 1.68 -4.65; Cu 4.23 -1.26 -2.52; Cu -2.05 -0.50 -4.73; Cu -3.32 3.04 -2.59; Cu 1.76 1.68 -4.68; Cu -4.58 0.91 -2.61; Cu -4.96 2.24 -0.51; Ta -3.26 0.74 4.34; Ta 2.65 2.20 4.34; Cu -0.79 -2.73 -4.75; Cu 3.06 -0.51 -4.72; Cu 5.37 -1.95 -0.40; Ta 0.96 -3.64 4.32; Cu 1.78 -2.73 -4.73; N -4.93 1.24 3.06; Cu -3.30 1.66 -4.69; Cu 0.49 3.86 -4.64; N 5.18 -1.69 3.06; Ta 4.75 0.01 4.32; Ta 3.91 -2.91 4.32; Cu -4.56 -0.52 -4.71; Cu -0.76 0.23 -6.76; Cu 4.29 -2.71 -4.62; Ta -1.57 0.23 6.68; Ta 1.39 0.96 6.68; Ta 0.54 -1.95 6.67; Cu 1.77 0.22 -6.76; Ta -6.62 1.66 1.74; Cu 0.51 -1.97 -6.76; Cu 0.50 2.41 -6.74; Cu 5.54 -0.52 -4.67; Cu -2.02 -1.98 -6.76; Ta -0.73 3.16 6.66; Cu -2.02 2.42 -6.74; Cu -3.29 0.23 -6.76; Ta -2.41 -2.68 6.67; Ta 3.49 -1.22 6.67; Cu 3.05 -1.98 -6.75; Cu -5.82 1.63 -4.72; Cu 3.03 2.40 -6.76; N 0.12 -0.24 7.94; Cu -0.76 -4.18 -6.77; Ta -3.68 2.42 6.68; Cu 4.31 0.21 -6.76; Ta -4.52 -0.49 6.70; Ta 6.86 -2.18 4.33; N -1.99 1.94 7.93; N 0.96 2.67 7.93; Cu -4.55 2.41 -6.76; N -2.84 -0.96 7.97; N 3.09 0.48 7.97; N -0.73 -3.16 7.94; N 2.23 -2.44 7.94; Cu 0.52 0.96 -8.83; Cu -0.73 -1.23 -8.80; Cu 5.57 -1.98 -6.74; Cu 1.77 -1.25 -8.80; Cu -1.99 0.96 -8.81; Cu 3.04 0.95 -8.79; Ta -0.31 1.46 9.23; Ta -1.14 -1.46 9.23; Cu -0.75 3.14 -8.85; Ta 1.80 -0.75 9.23; Cu -3.26 -1.24 -8.78; Cu 0.51 -3.41 -8.81; N -4.95 1.19 7.97; Cu 1.77 3.16 -8.82; Ta -6.62 1.70 6.68; N 5.17 -1.70 7.93; Cu -2.01 -3.42 -8.83; Ta -3.25 0.78 9.28; Ta 2.59 2.16 9.28; Cu 4.31 -1.25 -8.82; Cu -3.27 3.14 -8.83; Cu -4.54 0.97 -8.78; Ta 0.95 -3.65 9.23; Ta 3.92 -2.92 9.23; Ta 4.80 -0.04 9.28; Cu 0.54 -0.50 -10.91; Cu -1.95 -0.55 -10.82; Cu -0.68 1.68 -10.94; Cu 1.81 1.75 -10.87; Cu 2.99 -0.51 -10.82; Cu -0.74 -2.67 -10.91; Cu 1.78 -2.69 -10.91; Cu -3.22 1.64 -10.86; Cu -0.76 0.09 11.45; Cu 0.54 -1.95 11.41; Cu 1.69 0.46 11.50; Cu 0.51 3.94 -10.94; Cu -4.53 -0.50 -10.74; Ta 6.86 -2.20 9.23; Cu 0.63 2.61 11.41; Cu -1.88 2.26 11.41; Cu -2.12 -2.16 11.50; Cu 2.95 -1.85 11.45; Cu 4.28 -2.73 -10.94; Cu -3.20 0.00 11.66; Cu -0.58 -4.09 11.45; Cu 5.52 -0.51 -10.86; Cu 4.10 0.31 11.66; Cu -5.77 1.76 -10.82; Cu -4.27 2.42 11.50; Cu 5.39 -1.97 11.41; Cu -5.60 0.41 11.66"}, "run_times": ["relaxations with the learned potential PET-MAD, which propose the guest's sites, 3 runs (108 to 145 atoms): 149 to 304 s each on 16 vCPUs (AMD EPYC).", "r²SCAN relaxation, 4 runs (108 to 109 atoms): 95 to 418 s each on 8 vCPUs (AMD EPYC, Intel Xeon).", "r²SCAN single point, with a search for lower electronic states, in the DFT code, 3 runs (108 to 145 atoms): 36 to 105 s each on one H200.", "PBEsol stresses of the perfect crystal, for its lattice, in the DFT code (1 atoms): 4 s on 16 vCPUs (AMD EPYC).", "PBEsol single point, with a search for lower electronic states, in the DFT code, 3 runs (108 to 145 atoms): 22 to 41 s each on one H200.", "RPBE stresses of the perfect crystal, for its lattice, in the DFT code (1 atoms): 5 s on 16 vCPUs (AMD EPYC).", "RPBE single point, with a search for lower electronic states, in the DFT code, 2 runs (108 to 145 atoms): 23 to 56 s each on one H200.", "RPBE single point, with a search for lower electronic states, in the DFT code, 2 runs (108 to 146 atoms): 30 to 58 s each on one H100.", "r²SCAN relaxation, in which at least one calculation stopped for want of memory: 472 s on 8 vCPUs (AMD EPYC).", "r²SCAN relaxation, 2 runs (145 atoms): 14 to 30 s each on one H200.", "r²SCAN relaxation, 14 runs (145 to 146 atoms): 227 to 1,353 s each on 16 vCPUs (AMD EPYC, Intel Xeon).", "r²SCAN single point, with a search for lower electronic states, in the DFT code, 8 runs (145 atoms): 1,280 to 3,768 s each on 16 vCPUs (AMD EPYC, Intel Xeon).", "PBEsol single point, with a search for lower electronic states, in the DFT code, 5 runs (145 to 146 atoms): 891 to 1,849 s each on 16 vCPUs (AMD EPYC, Intel Xeon).", "RPBE single point, with a search for lower electronic states, in the DFT code, 4 runs (145 to 146 atoms): 638 to 1,065 s each on 16 vCPUs (AMD EPYC).", "r²SCAN relaxation, 2 runs (145 to 146 atoms): 21 to 27 s each on one H100.", "r²SCAN single point, with a search for lower electronic states, in the DFT code, 3 runs (145 to 146 atoms): 95 to 108 s each on one H100.", "RPBE single point, with a search for lower electronic states, in the DFT code, in which at least one calculation stopped for want of memory: 273 s on 16 vCPUs (AMD EPYC)."]}